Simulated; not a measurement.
{"formula": "Cd4ZnTe5", "space_group": "R3m", "property": "infrared spectrum", "method": {"name": "r²SCAN+rVV10, from the harmonic vibrations at Γ and the Born charges, with the response to a field in r²SCAN", "program": "dft", "known_error": "In our tests of r²SCAN on 200 measured infrared and Raman lines of 41 crystals, half of the frequencies were within 1.6% and nine in ten within 7%, soft ones worst, but no intensity was compared with a measurement."}, "notes": ["By symmetry, the optical modes are 9A1 + 9E, seen in both Raman and infrared spectra.", "Only a few kinds of bond are examined in naming a mode's motion, so it may also stretch others.", "The lines are at their harmonic, transverse frequencies. Stability away from Γ wasn't calculated. Intensities are areas, averaged over directions and for a mole of the formula as it's written. A relative one has the largest as 100. Brackets give the direction of the field that is absorbed. Only the main shares of the kinetic energy are given.", "The values leave out spin–orbit coupling.", "The remaining notes are on the crystal's structure and ground state.", "Without spin–orbit coupling, a narrow gap in r²SCAN+rVV10 of a compound of Sb, Te, Hg or Tl can be too wide as well as too narrow.", "With spin–orbit coupling a gap in r²SCAN+rVV10 is usually too narrow, so it needn't be nearer the real one than the gap without."], "values": {"infrared_active_lines": 18, "strongest_line_cm-1": 144, "its_intensity_km_per_mol": 579, "total_intensity_km_per_mol": 1265, "highest_polar_longitudinal_frequency_cm-1": 189, "lines": [{"frequency_cm-1": 21, "symmetry": "E (⊥ c)", "relative_intensity": 0, "raman_active": true, "kinetic_energy": "Te 53%, Cd 41%"}, {"frequency_cm-1": 22, "symmetry": "E (⊥ c)", "relative_intensity": 0, "raman_active": true, "kinetic_energy": "Te 50%, Cd 50%"}, {"frequency_cm-1": 26, "symmetry": "E (⊥ c)", "relative_intensity": 0, "raman_active": true, "kinetic_energy": "Cd 51%, Te 48%"}, {"frequency_cm-1": 34, "symmetry": "E (⊥ c)", "relative_intensity": 0, "raman_active": true, "kinetic_energy": "Te 56%, Zn 24%, Cd 20%"}, {"frequency_cm-1": 61, "symmetry": "A1 (∥ c)", "relative_intensity": 0, "raman_active": true, "kinetic_energy": "Te 51%, Cd 49%"}, {"frequency_cm-1": 63, "symmetry": "A1 (∥ c)", "relative_intensity": 0, "raman_active": true, "kinetic_energy": "Te 56%, Cd 32%"}, {"frequency_cm-1": 105, "symmetry": "A1 (∥ c)", "relative_intensity": 0, "raman_active": true, "kinetic_energy": "Cd 58%, Te 42%"}, {"frequency_cm-1": 109, "symmetry": "A1 (∥ c)", "relative_intensity": 0, "raman_active": true, "kinetic_energy": "Te 54%, Cd 30%, Zn 15%"}, {"frequency_cm-1": 144, "symmetry": "E (⊥ c)", "relative_intensity": 100, "raman_active": true, "kinetic_energy": "Te 46%, Cd 45%", "motion": "stretches Cd–Te"}, {"frequency_cm-1": 145, "symmetry": "E (⊥ c)", "relative_intensity": 4, "raman_active": true, "kinetic_energy": "Te 46%, Cd 39%", "motion": "stretches Cd–Te"}, {"frequency_cm-1": 146, "symmetry": "E (⊥ c)", "relative_intensity": 31, "raman_active": true, "kinetic_energy": "Te 43%, Zn 31%, Cd 25%"}, {"frequency_cm-1": 147, "symmetry": "A1 (∥ c)", "relative_intensity": 59, "raman_active": true, "kinetic_energy": "Te 49%, Cd 49%", "motion": "stretches Cd–Te"}, {"frequency_cm-1": 147, "symmetry": "E (⊥ c)", "relative_intensity": 0, "raman_active": true, "kinetic_energy": "Te 51%, Cd 42%", "motion": "stretches Cd–Te"}, {"frequency_cm-1": 148, "symmetry": "E (⊥ c)", "relative_intensity": 11, "raman_active": true, "kinetic_energy": "Te 52%, Cd 47%", "motion": "stretches Cd–Te"}, {"frequency_cm-1": 151, "symmetry": "A1 (∥ c)", "relative_intensity": 0, "raman_active": true, "kinetic_energy": "Te 58%, Cd 42%", "motion": "stretches Cd–Te"}, {"frequency_cm-1": 157, "symmetry": "A1 (∥ c)", "relative_intensity": 5, "raman_active": true, "kinetic_energy": "Te 51%, Cd 45%", "motion": "stretches Cd–Te"}, {"frequency_cm-1": 165, "symmetry": "A1 (∥ c)", "relative_intensity": 0, "raman_active": true, "kinetic_energy": "Cd 51%, Te 49%", "motion": "stretches Cd–Te"}, {"frequency_cm-1": 185, "symmetry": "A1 (∥ c)", "relative_intensity": 7, "raman_active": true, "kinetic_energy": "Zn 62%, Te 34%", "motion": "stretches Zn–Te"}]}, "structure": {"cell": {"a": 4.543, "c": 55.94}, "sites": [["Cd", "3a", 0, 0, 0], ["Cd", "3a", 0, 0, 0.1969], ["Cd", "3a", 0, 0, 0.4015], ["Cd", "3a", 0, 0, 0.5985], ["Zn", "3a", 0, 0, 0.7997], ["Te", "3a", 0, 0, 0.1465], ["Te", "3a", 0, 0, 0.3512], ["Te", "3a", 0, 0, 0.5482], ["Te", "3a", 0, 0, 0.7526], ["Te", "3a", 0, 0, 0.9497]], "relaxed_in": "r²SCAN+rVV10", "starting_structure": "a calculated one from the Alexandria database"}, "ground_state": {"method": "r²SCAN+rVV10", "program": "dft", "energy_above_hull_meV_per_atom": 14, "magnetic_order": "none"}, "notes_on_the_results": {"notes": ["The Born charges, as means over directions and each element's atoms, are 2.19 for Cd, 2.18 for Zn and −2.19 for Te."]}, "run_times": {"this_property": ["r²SCAN+rVV10 finite-difference Γ-point phonons with their ground state (10 atoms, 100 k-points): 1.7 min on 16 vCPUs (AMD EPYC).", "r²SCAN DFPT permittivity and Born charges with their ground state (10 atoms, 100 k-points, 200-point k-mesh for the density and further k-points of its own for the field's response): 7.3 min on 4 vCPUs (Intel Xeon 6975P-C).", "Together these used 57 vCPU-minutes."]}}